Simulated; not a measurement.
{"material": "amorphous SiO₂/largely crystalline HfO₂ with an oxide layer of 75% Mo and 25% In", "family": "dipole layers between amorphous silica and largely crystalline hafnia", "design": {"dopant": "Mo", "codopant": "In", "share": 25}, "added_cations_1e14_per_cm2": {"In": 1.81, "Mo": 5.44}, "method": "Learned potentials made this structure. NEP89 quenched the two films, and PET-MAD relaxed them, and then, with every mass set to 25 u, melted the middle of the stack at 5000 K, held it at 3200 K for 4.5 ps, cooled it to 1400 K in 9 ps and then to 100 K, and relaxed it. r²SCAN at 500 eV (PAW, Γ point, dipole correction) then relaxed it for up to 12 steps, towards 0.12 eV/Å. Atoms tagged 0 stayed where the potentials put them, and those tagged 2 moved as one body. The undoped stacks' and crystalline oxides' values were calculated beforehand in the DFT code, with the same PAW files. A threshold shift is the vacuum step of a blank, which is the same stack with a layer of HfO₂, less this stack's.", "check_against_measurements": "This method missed its check: for six elements, differences between mean shifts were 0.32 V off, where 0.25 was allowed and predicting no change gives 0.44. That supports a large change's direction, and not its size. The other quantities are unchecked. No measured shift was compared for In. No measured shift was compared for Mo.", "limits": "There is no silicon channel, gate metal or fixed charge, and the layer was put at the interface by hand. The potentials have no explicit long-range electrostatics. PET-MAD's energies favour large dipoles more than r²SCAN's do, so it probably exaggerates differences between layers. The slab's free faces can set its gap. The melt's height is fixed by an assumed volume for each oxide, which the added thickness mostly repeats.", "note": "This is one small glass. Its step scatters from glass to glass by 0.6 to 1.2 V, depending on the layer, so only the mean of many is a prediction. A state's shares are as the DFT code divides it among the atoms, and another division would give other shares.", "zero_of_the_shifts": "The blank only adds HfO₂ to HfO₂, which should shift nothing, yet its vacuum step lies 0.26 ± 0.05 V from that of the stack with no layer, for an unknown cause. So the zero of these shifts is unsure by about that much, and those from the blank were mostly more negative than the measured ones.", "threshold_shift_of_all_cells_V": {"mean": -0.289, "standard_error": 0.073, "cells": 125, "mean_from_the_stack_with_no_layer": -0.028}, "r2SCAN": {"vacuum_step_hafnia_less_silica_eV": -0.482, "slab_gap_eV": 1.703, "highest_filled_state_shares": {"O": 0.95, "Si": 0.0, "Hf": 0.05, "Mo": 0.0, "In": 0.0}, "lowest_empty_state_shares": {"O": 0.39, "Si": 0.03, "Hf": 0.0, "Mo": 0.58, "In": 0.0}, "threshold_shift_V": -1.062, "largest_force_left_eV_per_angstrom": 0.07, "dopants": {"In": {"effective_coordination_number": 4.57, "oxygen_bond_angstrom": 2.096, "share_of_its_oxygens_on_Si": 0.3, "share_of_its_oxygens_on_Hf": 0.5}, "Mo": {"effective_coordination_number": 4.15, "oxygen_bond_angstrom": 1.808, "share_of_its_oxygens_on_Si": 0.28, "share_of_its_oxygens_on_Hf": 0.45}}, "Si_O_Si_bridges": 42, "oxygens_on_one_Si": 12, "O_O_bonds": 0}, "structure_from_the_learned_potentials": {"cell_angstrom": [10.5, 10.5, 30.0], "elements": "O Si Si Si O O O Si O O O O O O O Si O O Si Si O O Si O O Si O O Si O Si O Si O Si O O O Si O O O O O Si Si O O O Si O O O O Si O O Si O O O O O Si O Si O Si Si Si O O O O O Hf O Hf O O Hf Hf Hf Hf Hf O O O Hf O O O O Hf O Hf O O O O O O O O O O O O O Hf O Hf Hf O Hf Hf O O O O Hf Hf O O O Hf O O Hf O Hf Hf Hf O O O Hf O O O O Hf O O O O O O Mo O O O O O O O O Mo O Mo Mo O O O In Mo O O O In Mo O O", "tags": "11101010011010101100010010001110100001111110111101101010100001010011101011112111111121212122222122121222122212212221111121112221112222112212212111111111111111111111111111111", "positions_angstrom": [[7.87, 9.14, 12.494], [5.994, 8.497, 10.065], [3.336, 6.908, 9.994], [6.634, 8.382, 7.264], [6.368, 0.854, 13.032], [3.826, 2.789, 8.578], [8.668, 2.067, 13.433], [9.465, 2.589, 8.031], [0.504, 2.255, 7.567], [10.426, 8.928, 10.307], [6.778, 7.383, 10.972], [0.215, 10.23, 7.525], [4.576, 7.855, 9.596], [9.564, 5.928, 5.844], [6.34, 5.192, 15.667], [0.152, 10.073, 5.889], [3.308, 5.421, 9.302], [7.542, 3.693, 10.972], [8.408, 1.641, 5.594], [4.251, 2.934, 7.039], [5.741, 6.997, 7.265], [10.182, 10.412, 12.801], [5.97, 5.375, 7.186], [7.142, 5.053, 6.122], [6.614, 7.224, 13.754], [5.689, 0.572, 5.856], [8.088, 7.968, 6.72], [10.138, 7.206, 8.154], [10.141, 1.423, 13.547], [3.234, 0.949, 15.138], [6.289, 3.778, 9.89], [8.391, 1.663, 7.229], [3.483, 3.869, 9.792], [6.766, 9.087, 8.706], [2.854, 0.858, 5.902], [1.548, 0.157, 5.23], [4.211, 0.313, 5.186], [9.369, 2.332, 9.607], [0.378, 7.499, 9.531], [3.188, 2.59, 19.422], [4.865, 3.895, 10.653], [10.214, 0.161, 19.509], [2.179, 3.463, 10.679], [4.683, 4.481, 6.739], [10.196, 5.944, 11.987], [7.936, 2.198, 10.347], [3.455, 7.754, 19.446], [6.62, 2.243, 9.369], [3.076, 2.492, 5.977], [5.493, 4.398, 14.605], [10.35, 4.32, 11.986], [6.43, 4.784, 8.622], [5.806, 9.817, 10.99], [9.149, 4.119, 7.635], [7.489, 7.536, 12.48], [2.651, 0.53, 7.512], [1.983, 7.636, 9.463], [9.586, 7.378, 6.621], [9.504, 0.503, 5.196], [8.792, 3.213, 5.196], [6.974, 1.133, 5.006], [6.973, 1.524, 15.467], [6.045, 9.573, 6.351], [7.107, 1.979, 13.95], [5.433, 1.809, 6.893], [8.686, 4.574, 6.141], [8.066, 0.783, 11.083], [6.999, 10.373, 11.936], [1.252, 3.506, 12.035], [1.196, 0.878, 8.146], [9.532, 8.384, 19.093], [10.424, 8.464, 5.724], [8.501, 2.646, 21.308], [3.289, 5.334, 19.158], [1.403, 2.624, 21.329], [8.32, 6.621, 19.562], [10.174, 1.242, 23.179], [3.21, 4.026, 20.826], [4.962, 7.887, 21.373], [1.422, 8.334, 18.079], [4.884, 1.359, 19.678], [10.194, 4.07, 20.795], [10.125, 9.219, 20.938], [6.61, 9.229, 20.876], [6.674, 5.021, 24.568], [9.486, 3.94, 16.729], [4.926, 8.973, 24.932], [4.934, 5.191, 20.934], [4.926, 7.605, 23.462], [2.052, 2.768, 16.871], [3.17, 3.77, 22.982], [6.674, 6.488, 23.173], [10.178, 3.77, 22.985], [10.174, 5.019, 24.57], [3.172, 1.241, 23.176], [8.407, 1.358, 19.686], [4.921, 3.724, 24.932], [1.427, 8.969, 24.934], [10.234, 2.663, 19.266], [10.173, 6.489, 23.177], [1.078, 0.52, 17.616], [1.426, 3.723, 24.944], [1.423, 0.912, 24.994], [8.424, 0.916, 24.993], [4.417, 3.475, 15.483], [8.42, 6.167, 24.991], [6.681, 3.768, 22.984], [4.925, 0.914, 24.986], [4.857, 1.316, 17.463], [4.925, 2.355, 23.461], [6.682, 9.018, 22.978], [1.515, 1.283, 19.761], [1.424, 7.604, 23.459], [1.423, 6.166, 24.991], [8.425, 7.606, 23.46], [1.634, 6.49, 19.296], [8.329, 10.396, 21.104], [10.142, 5.672, 19.328], [4.929, 2.655, 21.328], [1.309, 7.839, 21.03], [10.174, 10.266, 24.565], [3.21, 9.201, 20.87], [3.191, 0.106, 19.392], [8.426, 5.135, 21.038], [3.176, 6.49, 23.177], [6.676, 10.27, 24.564], [10.176, 9.019, 22.978], [1.027, 6.49, 12.733], [6.688, 4.024, 20.845], [8.428, 7.832, 21.306], [1.423, 2.357, 23.468], [8.426, 2.359, 23.466], [3.173, 10.266, 24.563], [8.429, 3.724, 24.943], [1.455, 10.361, 21.213], [2.123, 9.679, 11.796], [3.173, 5.018, 24.568], [6.678, 1.24, 23.174], [6.689, 2.578, 19.43], [4.926, 6.166, 24.994], [8.428, 8.973, 24.935], [6.771, 0.334, 17.027], [3.173, 9.018, 22.977], [4.96, 10.418, 21.132], [8.432, 6.59, 17.342], [9.859, 9.094, 16.335], [8.827, 6.604, 12.468], [6.646, 9.059, 16.408], [0.682, 10.293, 11.264], [9.922, 6.07, 15.049], [6.674, 5.404, 19.288], [6.613, 0.096, 19.152], [10.375, 6.289, 10.418], [1.198, 0.812, 9.77], [6.38, 3.393, 13.7], [1.085, 5.931, 17.283], [2.136, 4.166, 13.232], [3.567, 2.105, 16.302], [0.222, 1.49, 14.984], [4.984, 6.562, 19.367], [0.099, 9.439, 17.817], [2.783, 6.925, 14.601], [3.4, 6.761, 11.622], [4.491, 5.218, 13.599], [10.354, 2.11, 16.893], [2.819, 5.982, 13.23], [1.481, 5.125, 20.904], [0.732, 1.972, 12.354], [5.043, 6.589, 17.668], [6.76, 7.145, 15.838], [9.916, 5.664, 16.686], [8.621, 0.979, 17.616], [6.519, 7.851, 19.392]]}, "structure_after_r2SCAN": {"cell_angstrom": [10.5, 10.5, 30.0], "elements": "O Si Si Si O O O Si O O O O O O O Si O O Si Si O O Si O O Si O O Si O Si O Si O Si O O O Si O O O O O Si Si O O O Si O O O O Si O O Si O O O O O Si O Si O Si Si Si O O O O O Hf O Hf O O Hf Hf Hf Hf Hf O O O Hf O O O O Hf O Hf O O O O O O O O O O O O O Hf O Hf Hf O Hf Hf O O O O Hf Hf O O O Hf O O Hf O Hf Hf Hf O O O Hf O O O O Hf O O O O O O Mo O O O O O O O O Mo O Mo Mo O O O In Mo O O O In Mo O O", "tags": "11101010011010101100010010001110100001111110111101101010100001010011101011112111111121212122222122121222122212212221111121112221112222112212212111111111111111111111111111111", "positions_angstrom": [[7.997, 9.067, 12.442], [6.05, 8.466, 10.077], [3.385, 6.878, 9.981], [6.634, 8.382, 7.264], [6.488, 0.707, 13.14], [3.826, 2.789, 8.578], [8.794, 1.944, 13.46], [9.465, 2.589, 8.031], [0.504, 2.255, 7.567], [10.509, 8.858, 10.3], [6.866, 7.338, 10.933], [0.215, 10.23, 7.525], [4.634, 7.823, 9.614], [9.564, 5.928, 5.844], [6.445, 5.053, 15.608], [0.152, 10.073, 5.889], [3.341, 5.398, 9.284], [7.581, 3.692, 10.959], [8.408, 1.641, 5.594], [4.251, 2.934, 7.039], [5.741, 6.997, 7.265], [10.323, 10.311, 12.787], [5.97, 5.375, 7.186], [7.142, 5.053, 6.122], [6.784, 7.11, 13.717], [5.689, 0.572, 5.856], [8.088, 7.968, 6.72], [10.138, 7.206, 8.154], [10.27, 1.308, 13.562], [3.413, 0.764, 15.068], [6.322, 3.774, 9.891], [8.391, 1.663, 7.229], [3.52, 3.857, 9.798], [6.766, 9.087, 8.706], [2.854, 0.858, 5.902], [1.548, 0.157, 5.23], [4.211, 0.313, 5.186], [9.376, 2.313, 9.6], [0.469, 7.453, 9.495], [3.319, 2.267, 19.384], [4.902, 3.887, 10.652], [10.338, -0.125, 19.537], [2.244, 3.419, 10.698], [4.683, 4.481, 6.739], [10.337, 5.868, 11.955], [7.952, 2.184, 10.356], [3.544, 7.431, 19.405], [6.638, 2.234, 9.373], [3.076, 2.492, 5.977], [5.586, 4.252, 14.563], [10.436, 4.242, 11.972], [6.43, 4.784, 8.622], [5.871, 9.757, 11.041], [9.149, 4.119, 7.635], [7.616, 7.464, 12.428], [2.651, 0.53, 7.512], [2.069, 7.631, 9.38], [9.586, 7.378, 6.621], [9.504, 0.503, 5.196], [8.792, 3.213, 5.196], [6.974, 1.133, 5.006], [7.131, 1.445, 15.536], [6.045, 9.573, 6.351], [7.245, 1.862, 14.01], [5.433, 1.809, 6.893], [8.686, 4.574, 6.141], [8.081, 0.779, 11.105], [7.084, 10.304, 11.968], [1.339, 3.434, 12.065], [1.196, 0.878, 8.146], [9.524, 8.16, 19.038], [10.424, 8.464, 5.724], [8.636, 2.314, 21.258], [3.409, 5.013, 19.145], [1.523, 2.295, 21.276], [8.43, 6.302, 19.522], [10.3, 0.891, 23.134], [3.314, 3.69, 20.79], [5.093, 7.511, 21.287], [1.439, 8.078, 18.173], [5.009, 1.031, 19.654], [10.32, 3.759, 20.746], [10.247, 8.884, 20.91], [6.748, 8.901, 20.833], [6.8, 4.67, 24.523], [9.661, 3.706, 16.626], [5.052, 8.622, 24.887], [5.058, 4.86, 20.899], [5.052, 7.254, 23.417], [2.224, 2.488, 16.865], [3.296, 3.42, 22.937], [6.8, 6.138, 23.128], [10.304, 3.419, 22.94], [10.3, 4.668, 24.526], [3.298, 0.89, 23.132], [8.534, 1.015, 19.678], [5.047, 3.373, 24.887], [1.553, 8.619, 24.889], [10.362, 2.375, 19.191], [10.299, 6.138, 23.132], [1.168, 0.229, 17.609], [1.552, 3.372, 24.899], [1.549, 0.561, 24.949], [8.55, 0.565, 24.948], [4.54, 3.31, 15.444], [8.546, 5.817, 24.946], [6.807, 3.417, 22.94], [5.051, 0.563, 24.941], [4.992, 1.07, 17.429], [5.051, 2.004, 23.416], [6.808, 8.667, 22.934], [1.658, 0.944, 19.723], [1.549, 7.253, 23.414], [1.549, 5.815, 24.946], [8.551, 7.256, 23.415], [1.762, 6.183, 19.264], [8.443, 10.066, 21.094], [10.257, 5.379, 19.264], [5.059, 2.319, 21.281], [1.412, 7.498, 21.006], [10.3, 9.916, 24.52], [3.322, 8.874, 20.82], [3.328, -0.222, 19.346], [8.56, 4.805, 21.004], [3.302, 6.139, 23.132], [6.802, 9.919, 24.519], [10.302, 8.668, 22.933], [1.133, 6.406, 12.764], [6.83, 3.683, 20.803], [8.563, 7.494, 21.268], [1.549, 2.006, 23.423], [8.552, 2.008, 23.421], [3.299, 9.915, 24.518], [8.555, 3.373, 24.898], [1.597, 10.022, 21.175], [2.265, 9.617, 11.712], [3.299, 4.668, 24.524], [6.804, 0.89, 23.129], [6.827, 2.251, 19.378], [5.052, 5.816, 24.949], [8.554, 8.622, 24.89], [6.915, 0.127, 17.011], [3.299, 8.667, 22.932], [5.087, 10.068, 21.087], [8.547, 6.321, 17.295], [9.993, 8.763, 16.271], [8.965, 6.561, 12.347], [6.775, 8.887, 16.325], [0.794, 10.215, 11.244], [10.04, 5.869, 14.996], [6.8, 5.077, 19.275], [6.753, -0.216, 19.109], [10.612, 6.197, 10.39], [1.21, 0.793, 9.768], [6.505, 3.253, 13.681], [1.227, 5.698, 17.226], [2.213, 4.084, 13.262], [3.744, 1.895, 16.258], [0.354, 1.315, 14.996], [5.096, 6.236, 19.406], [0.132, 9.17, 17.787], [2.949, 6.846, 14.594], [3.447, 6.694, 11.599], [4.588, 5.075, 13.55], [10.5, 1.872, 16.938], [2.93, 5.896, 13.229], [1.592, 4.803, 20.862], [0.838, 1.892, 12.371], [5.173, 6.284, 17.713], [6.943, 6.968, 15.81], [10.056, 5.435, 16.628], [8.805, 0.617, 17.594], [6.657, 7.532, 19.355]]}, "run_times": ["melt and quench of 2 cells with the learned potential PET-MAD, 64 runs (173 atoms): 3,303 to 6,552 s each on 4 vCPUs (AMD EPYC).", "r²SCAN relaxation, 128 runs (173 atoms): 122 to 1,024 s each on 16 vCPUs (AMD EPYC, Intel Xeon).", "HSE06 single point, 3 runs (173 atoms): 577 to 1,211 s each on 16 vCPUs (AMD EPYC, Intel Xeon)."]}